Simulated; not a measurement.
{"formula": "ReTcO6", "space_group": "Fm-3m", "property": "optical response and colour of a metal", "method": {"name": "r²SCAN", "program": "dft", "known_error": "In our tests on 21 metals, its reflectance near 633 nm missed the measured one by 4 percentage points in the median, but by 19 to 28 in copper, TiN and AuAl₂, and in an earlier test by 38 in VN."}, "notes": ["The spectrum is that of independent particles, without local fields or spin–orbit coupling. The free electrons' damping isn't calculated, but taken as 0.1 eV. The transitions between bands are smeared by 0.1 eV, and their lifetimes, which would smooth peaks and dips, are left out.", "A reflectance is a flat surface's at normal incidence, and the colour is that of its mirror reflection in daylight. They and ε are means over polarisations. The film is free-standing and has that mean ε, and the sunlight is AM1.5G. The sphere is far smaller than the wavelength, and a value for a range is a mean over photon energy. The dip is the lowest clear local minimum from 390 to 750 nm, and its place is only rough.", "Correlation, which makes the electrons of a narrow d band heavier, is left out, so the real plasma energies are probably lower.", "The lowest plasmon is taken as the first energy at which ε₁ rises through zero with an ε₂ under 2, or under 5 if that zero is sharp. The strongest peak of energy loss can lie far higher."], "values": {"unscreened_plasma_energy_of_free_electrons_eV": 5.52, "lowest_plasmon_eV": 1.93, "interband_onset_eV": null, "width_of_clear_window_above_plasmon_eV": 0.27, "reflectance_percent": {"450 nm": 33, "550 nm": 12, "633 nm": 9, "650 nm": 31}, "permittivity_at_633_nm": {"ε1": 0.35, "ε2": 0.72}, "dip_in_reflectance": {"wavelength_nm": 610, "reflectance_percent": 3}, "interband_ε2": {"0.5 eV": 5.0, "0.75 eV": 1.4, "1 eV": 0.52, "1.25 eV": 0.23, "1.5 eV": 0.11, "2 eV": 0.4, "3 eV": 10, "5 eV": 2.1}, "colour_CIELAB": {"L*": 42, "a*": 11, "b*": -37, "C*": 38}, "sunlight_absorbed_by_an_opaque_piece_percent": 39, "daylight_through_a_10_nm_film_percent": 83, "absorption_of_a_small_sphere_in_water_um2_per_um3": {"400 to 700 nm": 13, "700 to 1350 nm": 33}, "mean_interband_ε2_from_800_to_2500_nm": 0.99}, "structure": {"cell": {"a": 7.481}, "sites": [["Re", "4a", 0, 0, 0], ["Tc", "4b", 0.5, 0.5, 0.5], ["O", "24e", 0.2491, 0, 0]], "relaxed_in": "r²SCAN", "starting_structure": "a calculated one from the Open Quantum Materials Database"}, "ground_state": {"method": "r²SCAN", "program": "dft", "energy_above_hull_meV_per_atom": 4, "magnetic_order": "none"}, "notes_on_the_results": {"notes": ["With the transitions between bands, the lowest plasmon lies at 1.93 eV, where the mean ε₁ rises through zero and ε₂, with the free electrons' part, is 0.69.", "Up to 8 eV, the mean ε₂ of the transitions between bands has local peaks of 11 at 2.9 eV, 13 at 4.1 eV and 3.0 at 5.4 eV. It is already over 1 at 0.3 eV, the lowest energy that is looked at, so no onset is given. But it falls under 1 higher up. Counting only energies below 5 eV, it stays there longest from 0.83 eV, and that stretch ends at 2.20 eV. It stays under 1 from the plasmon up to 2.20 eV, which is a clear window of 0.27 eV.", "Between 0.5 and 5 eV, a small sphere of it in water absorbs with its most prominent peak at 1.69 eV, where its cross-section for each volume is 246 μm² per μm³ and ε is −3.5 + 0.74i. The sphere's plasmon needs ε₁ near −3.5 and a small ε₂."]}, "run_times": {"this_property": ["r²SCAN single point with independent-particle optics (8 atoms, 8×8×8 k-mesh, 79 bands, k·p interpolation between the k-points): 26 s on 4 vCPUs (Intel Xeon)."]}}